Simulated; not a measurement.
{"formula": "CeMnCl6", "space_group": "C2/m", "property": "magnetic ordering temperature, exchange couplings and magnons", "method": {"name": "r²SCAN+U+rVV10 (U = 1.7 eV on Mn) fit to collinear orders' energies, with a classical Monte Carlo", "program": "The DFT code and UppASD 6.0.2", "known_error": "On oxides and fluorides with a U it was mostly too low, and came within a quarter of the measured ordering temperature for 7 of 9 in our first test but only 1 of 11 in a second, where it gave 0.1 to 2 times the measured one, and it was far too high for a ferromagnetic iodide."}, "notes": ["These values belong to the calculated collinear order, which may well not be the real one, and another order would have others.", "The couplings are from the energies of collinear orders, with the relaxed crystal held. 16 runs were made, in cells of up to 32 atoms. The k-meshes have 24 to 50 points.", "The Curie–Weiss temperature is much rougher than an ordering temperature, and can have the wrong sign where couplings compete.", "A coupling's neighbours are the number of such pairs that an atom of its first site has, on average.", "With the same couplings, quantum spins S would have mean-field and Curie–Weiss temperatures (S + 1)/S times as large as these classical ones.", "With a U the couplings and magnons may still be too strong. Classical spins order too low, which can hide that in the temperature.", "The remaining notes are on the crystal's structure and ground state.", "In our tests on five chlorides and bromides, the gap in r²SCAN with a U was up to 1.5 eV too narrow.", "r²SCAN+U+rVV10 can choose the wrong magnetic order, or give one to a crystal that really has none."], "caution": "The crystal's structure or ground state is in some doubt; see the notes after the results.", "values": {"curie_temperature_K": 8.7, "mean_field_temperature_K": 14, "curie_weiss_temperature_K": 14, "model_keeps_the_order": true, "magnon_bandwidth_meV": 2.4, "spin_wave_stiffness_meV_Å2": 6.0, "exchange_stiffness_pJ_per_m": 0.06, "mean_spins_with_what_they_induce_μB": {"Mn": 5.0}, "chief_couplings": [{"pair": "Mn–Mn", "distance_Å": 6.32, "neighbours": 4, "J_meV": 0.04}, {"pair": "Mn–Mn", "distance_Å": 6.39, "neighbours": 4, "J_meV": 0.31}, {"pair": "Mn–Mn", "distance_Å": 7.58, "neighbours": 2, "J_meV": 1.13}, {"pair": "Mn–Mn", "distance_Å": 8.28, "neighbours": 4, "J_meV": 0.01}]}, "structure": {"cell": {"a": 6.396, "b": 10.895, "c": 6.39, "beta": 107.26}, "sites": [["Ce", "2a", 0, 0, 0], ["Mn", "2d", 0, 0.5, 0.5], ["Cl", "4i", 0.2515, 0, 0.7445], ["Cl", "8j", 0.2372, 0.339, 0.7404]], "relaxed_in": "r²SCAN+U+rVV10 (U = 1.7 eV on Mn)", "starting_structure": "a calculated one from the Alexandria database"}, "ground_state": {"method": "r²SCAN+U+rVV10", "program": "dft", "energy_above_hull_meV_per_atom": 43, "magnetic_order": "ferromagnetic", "kind_of_order_is_decided_in_this_method": false}, "notes_on_the_results": {"notes": ["They are fitted to E = −Σ J e·e over pairs of unit vectors, so a positive J favours parallel spins. There are 5 couplings, out to 8.3 Å, which take in those of longer bonds. The fit misses the energies by 0.01 meV per spin, where those energies span 3.0 meV per spin.", "All of one atom's couplings add up to: Mn +3.68 meV.", "In the model this order is stable against every small turn, so no spiral, canting or other order lies lower.", "The magnons are from linear spin-wave theory without anisotropy. Their stiffness is the geometric mean of three principal values that run from 1.0 to 30 meV Å².", "The remaining notes are on the crystal's structure and ground state.", "The magnetic order is undecided, since the lowest states are too close to rank with confidence.", "The gap depends on the order: in r²SCAN+U+rVV10 and on the same k-points, another state, with opposed spins and no net moment, has a gap that is 0.06 eV wider."]}, "run_times": {"this_property": ["r²SCAN+U+rVV10 single point, 16 runs (spin-polarised): from 15 s (16 atoms, 48 k-points) to 2.1 min (32 atoms, 24 k-points) on 16 vCPUs, summing to 17 min.", "UppASD, classical Heisenberg Monte Carlo temperature scan with the model's ground state and spin waves (1 spin and 7 couplings per cell, supercells of some thousands of spins): 60 s on 16 vCPUs (AMD EPYC).", "Together these used 4.8 vCPU-hours."]}}